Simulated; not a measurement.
{"formula": "V2Pt3Zn", "space_group": "P4/mmm", "property": "relaxed structure and formation energy", "method": {"name": "r²SCAN", "program": "our DFT code", "known_error": "On magnetic metals in our tests, it missed measured formation enthalpies by 0.08 eV per atom and volumes by 2% on average. Its competing phases and elements may have used any of our builds. Put on one zero, their energies agreed within 0.13 meV per atom in nine of ten, but about one magnetic run in fifty ended in another state."}, "notes": ["A learned potential took the relaxation's first steps, and DFT finished it. No distortion of lower symmetry was looked for, except any that an order of spins or orbitals brings, so the crystal may be unstable against one.", "The values with spin–orbit coupling rest on a further run, with no atom moved and the spins started along c. All the others leave it out. In our tests on six compounds, our DFT code and VASP differed by 0.01 eV per atom on average in the coupling's effect on the formation energy.", "The hull is built from a list of measured and predicted phases of these elements, in the same method. Most of those were relaxed by a learned potential and then loosely by DFT, which in a few left the potential's cell as it was.", "In our tests the cohesive energies of 22 transition metals missed by 0.4 eV per atom on average, and a compound carries its elements' errors in proportion.", "The states at the Fermi level are averaged over about 0.1 eV.", "A label such as Pt1 counts that element's sites, in the structure's order.", "The formation energy is relative to bcc V, fcc Pt and hcp Zn.", "Our list of phases has no other structure of this formula, so none was compared."], "caution": "Some of these results are doubtful; see the notes after them.", "values": {"formation_energy_eV_per_atom": -0.646, "energy_above_hull_meV_per_atom": 17, "cohesive_energy_eV_per_atom": 5.29, "band_gap_eV": 0.0, "states_at_fermi_level_per_eV_per_atom": 0.55, "unenhanced_sommerfeld_coefficient_mJ_per_K2_per_mol_of_atoms": 1.31, "density_g_per_cm3": 14.55, "volume_Å3_per_atom": 14.31, "magnetic_order": "antiferromagnetic", "kind_of_order_is_decided_in_this_method": true, "net_moment_μB_per_formula_unit": 0.0, "formation_energy_with_spin_orbit_eV_per_atom": -0.631, "band_gap_with_spin_orbit_eV": 0.0, "states_at_fermi_level_with_spin_orbit_per_eV_per_atom": 0.56, "dimensions_of_bonding": 3, "is_polar": false, "nearest_neighbours_Å": {"V–Pt": 2.69, "Pt–Zn": 2.7}, "neighbours": {"V": "8 Pt (4 at 2.69 and 4 at 2.74 Å) and 4 V at 2.76 Å [cuboctahedron]", "Pt1": "8 V at 2.74 Å and 4 Pt at 2.76 Å [cuboctahedron]", "Pt2": "4 V at 2.69 Å, 4 Zn at 2.70 Å and 4 Pt at 2.76 Å [cuboctahedron]", "Zn": "8 Pt at 2.70 Å and 4 Zn at 2.76 Å [cuboctahedron]"}, "shortest_distances_of_other_pairs_Å": {"V–Zn": 3.71}, "lowest_mixture_of_other_formulas": [{"formula": "VPt", "space_group": "Pmma", "share_of_atoms": 0.667, "formation_energy_eV_per_atom": -0.678, "structure_is_from": "the Materials Project"}, {"formula": "PtZn", "space_group": "P4/mmm", "share_of_atoms": 0.333, "formation_energy_eV_per_atom": -0.632, "structure_is_from": "the Materials Project"}], "energy_above_that_mixture_meV_per_atom": 17}, "structure": {"cell": {"a": 2.761, "c": 11.263}, "sites": [["V", "2g", 0, 0, 0.1706], ["Pt", "1c", 0.5, 0.5, 0], ["Pt", "2h", 0.5, 0.5, 0.3348], ["Zn", "1b", 0, 0, 0.5]], "relaxed_in": "r²SCAN", "before_relaxation": {"source": "a calculated one from the Alexandria database", "space_group": "P4/mmm", "cell": {"a": 2.751, "c": 11.439}, "sites": [["V", "2g", 0, 0, 0.1692], ["Pt", "1c", 0.5, 0.5, 0], ["Pt", "2h", 0.5, 0.5, 0.3297], ["Zn", "1b", 0, 0, 0.5]]}}, "notes_on_the_results": {"notes": ["The relaxed crystal is itself among the listed phases, one from Alexandria.", "Only some starts reach its moments, and DFT often gives such a metal moments that the real one lacks, so this one's may not be real.", "In its magnetic order, a distortion strains the crystal by up to 0.4%, which is averaged out in the structure that is given."]}, "run_times": {"relaxation_and_ground_state": ["The learned potential PET-OMat, first guess at the structure, which DFT may not use (6 atoms): 8 s on 4 vCPUs (Intel Xeon).", "Our DFT code, r²SCAN single point, 20 runs: from 5 s (6 atoms, 400 k-points, light settings) to 90 s (12 atoms, 200 k-points, spin-polarised, light settings) on 4 vCPUs, summing to 10 min.", "Our DFT code, r²SCAN single point, 3 runs (12 atoms, 800 k-points, spin-polarised): 18 to 31 s each on 16 vCPUs (AMD EPYC), summing to 78 s.", "Our DFT code, r²SCAN relaxation, 10 runs: from 8 s (6 atoms, 972 k-points, 4 steps) to 35 s (12 atoms, 800 k-points, spin-polarised, 4 steps) on 16 vCPUs (AMD EPYC), summing to 2.9 min.", "Our DFT code, r²SCAN single point with band energies (12 atoms, 800 k-points, bands at 236 k-points, spin-polarised): 55 s on 16 vCPUs (Intel Xeon).", "Our DFT code, r²SCAN single point with density of states (12 atoms, 120 k-points, 960-point k-mesh for the density of states, spin-polarised): 33 s on 16 vCPUs (Intel Xeon).", "Our DFT code, r²SCAN+SOC single point with density of states (12 atoms, 120 k-points, 960-point k-mesh for the density of states): 45 s on 16 vCPUs (AMD EPYC).", "Together these used 2.4 vCPU-hours."]}}